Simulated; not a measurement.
{"series": "A film of a wurtzite-type crystal (0001), 8 cation planes thick, at the polar bulk's lattice, between Ni-ended NiAl(001) electrodes", "what_changes": "the film", "about": "These values are gathered from the members' own records, and the series may have further members that aren't given here. A pair of members is compared in the methods that have both. The methods disagree on it if two put it in opposite orders, each by more than any stated margin, and it's otherwise too close to tell if one is within that margin. Signs are counted likewise. A percentage is null where the mean size is within the margin. Agreement between methods doesn't show that they're right.", "quantities": [{"quantity": "the electron barrier at the top electrode, with the polarisation pointing towards it, with HSE06's band edges, in eV", "methods_and_checks": ["Each is a shorted, periodic stack at 0 K, relaxed in r²SCAN+rVV10 in VASP from one domain, with interfaces that the learned potential PET-MAD proposed. The other methods are single points on that structure. The electrodes are strained onto the film, by amounts and in cells that can differ between members. An alloy is one ordered arrangement. A stack with an electrode of pure Fe, Co or Ni has collinear spin, and any other has no spin, even if it's magnetic. A barrier is the distance from the Fermi level to the film's band edge, extrapolated to its outermost cations along the straight line of the electrostatic potential at its middle's atoms, whose slope is the field. In a polar (001) fluorite that line is fitted with a tail from each face, which falls to 31% a plane, so its field is the one that the middle would have without the faces' distortions. The values with HSE06's edges are r²SCAN+rVV10's, moved by HSE06's shift of the edge in the film's bulk, so for one bulk their changes are r²SCAN+rVV10's own. These ideal interfaces miss our marks against measured ones, which are rough, oxidised and full of defects. Our 52 barriers with HSE06's edges are a mean of 0.6 eV (28%) off, counting three that we couldn't calculate as wholly wrong, and their changes between electrodes 0.47 eV (94%), with 71% of signs right. In GaN the Fermi level always came out too near the valence band, by up to 1.2 eV. In our own tests, HSE06 in the whole stack differed from its edges alone by a mean of 0.15 eV, and by up to 0.7 (25%). An electrode twice as thick moved two stacks' barriers by up to 0.07 eV (3%), and Quantum ESPRESSO matched VASP's PBEsol barriers to a mean of 0.01 eV (under 1%). Faces of nearly the same energy can have very different barriers, and the search can miss a lower one. Between HfO₂, Hf₀.₅Zr₀.₅O₂ and ZrO₂ on one electrode, beyond the usual shift between those films, 30% of the barriers differed by over 0.25 eV (14% of their mean), and the worst by 2.5 eV, which can reverse the change on switching. So such a difference may come from the face that was found, and not from the film or electrode."], "members": [{"member": "AlN", "note": "Its cell has 58 Å², with an electrode strained by up to 6%.", "HSE06's edges on r²SCAN+rVV10's line-up": 2.9}, {"member": "Ga₀.₆₇Sc₀.₃₃N", "note": "Its cell has 85 Å², with an electrode strained by up to 4%. It has doubts on the k-mesh.", "HSE06's edges on r²SCAN+rVV10's line-up": 1.93}, {"member": "Zn₀.₆₇Mg₀.₃₃O", "note": "Its cell has 82 Å², with an electrode strained by up to 2%. It has doubts on carriers that may spill into the film in r²SCAN+rVV10.", "HSE06's edges on r²SCAN+rVV10's line-up": 0.83}]}, {"quantity": "the electron barrier at the top electrode, with the polarisation pointing towards it, in eV", "methods_and_checks": ["Each is a shorted, periodic stack at 0 K, relaxed in r²SCAN+rVV10 in VASP from one domain, with interfaces that the learned potential PET-MAD proposed. The other methods are single points on that structure. The electrodes are strained onto the film, by amounts and in cells that can differ between members. An alloy is one ordered arrangement. A stack with an electrode of pure Fe, Co or Ni has collinear spin, and any other has no spin, even if it's magnetic. A barrier is the distance from the Fermi level to the film's band edge, extrapolated to its outermost cations along the straight line of the electrostatic potential at its middle's atoms, whose slope is the field. In a polar (001) fluorite that line is fitted with a tail from each face, which falls to 31% a plane, so its field is the one that the middle would have without the faces' distortions. These ideal interfaces miss our marks against measured ones, which are rough, oxidised and full of defects. Our 52 barriers with HSE06's edges are a mean of 0.6 eV (28%) off, counting three that we couldn't calculate as wholly wrong, and their changes between electrodes 0.47 eV (94%), with 71% of signs right. In GaN the Fermi level always came out too near the valence band, by up to 1.2 eV. In our own tests, HSE06 in the whole stack differed from its edges alone by a mean of 0.15 eV, and by up to 0.7 (25%). An electrode twice as thick moved two stacks' barriers by up to 0.07 eV (3%), and Quantum ESPRESSO matched VASP's PBEsol barriers to a mean of 0.01 eV (under 1%). Faces of nearly the same energy can have very different barriers, and the search can miss a lower one. Between HfO₂, Hf₀.₅Zr₀.₅O₂ and ZrO₂ on one electrode, beyond the usual shift between those films, 30% of the barriers differed by over 0.25 eV (14% of their mean), and the worst by 2.5 eV, which can reverse the change on switching. So such a difference may come from the face that was found, and not from the film or electrode."], "members": [{"member": "AlN", "note": "Its cell has 58 Å², with an electrode strained by up to 6%.", "r²SCAN+rVV10": 2.81, "PBEsol": 2.32, "LDA": 2.42, "RPBE": 2.4}, {"member": "Ga₀.₆₇Sc₀.₃₃N", "note": "Its cell has 85 Å², with an electrode strained by up to 4%. It has doubts on the k-mesh.", "r²SCAN+rVV10": 1.6, "PBEsol": 1.33, "LDA": 1.38, "RPBE": 1.42}, {"member": "Zn₀.₆₇Mg₀.₃₃O", "note": "Its cell has 82 Å², with an electrode strained by up to 2%. It has doubts on carriers that may spill into the film in r²SCAN+rVV10.", "r²SCAN+rVV10": 0.44, "PBEsol": 0.18, "LDA": 0.19, "RPBE": 0.32}], "agreement": {"margin": 0.05, "all methods": {"on_each_member's_sign": {"agree": 3, "disagree": 0}, "on_each_pair's_order": {"agree": 3, "disagree": 0}}, "PBEsol against r²SCAN+rVV10": {"on_each_member's_sign": {"agree": 3, "disagree": 0}, "on_each_pair's_order": {"agree": 3, "disagree": 0}, "mean_difference": -0.34, "mean_absolute_difference_as_percent_of_the_mean_size": 21.0, "mean_absolute_difference_in_changes_between_members_as_percent_of_their_mean_size": 9.7}, "LDA against r²SCAN+rVV10": {"on_each_member's_sign": {"agree": 3, "disagree": 0}, "on_each_pair's_order": {"agree": 3, "disagree": 0}, "mean_difference": -0.287, "mean_absolute_difference_as_percent_of_the_mean_size": 17.7, "mean_absolute_difference_in_changes_between_members_as_percent_of_their_mean_size": 7.2}, "RPBE against r²SCAN+rVV10": {"on_each_member's_sign": {"agree": 3, "disagree": 0}, "on_each_pair's_order": {"agree": 3, "disagree": 0}, "mean_difference": -0.237, "mean_absolute_difference_as_percent_of_the_mean_size": 14.6, "mean_absolute_difference_in_changes_between_members_as_percent_of_their_mean_size": 12.2}}}, {"quantity": "the electron barrier at the top electrode, with the polarisation pointing away from it, with HSE06's band edges, in eV", "methods_and_checks": ["Each is a shorted, periodic stack at 0 K, relaxed in r²SCAN+rVV10 in VASP from one domain, with interfaces that the learned potential PET-MAD proposed. The other methods are single points on that structure. The electrodes are strained onto the film, by amounts and in cells that can differ between members. An alloy is one ordered arrangement. A stack with an electrode of pure Fe, Co or Ni has collinear spin, and any other has no spin, even if it's magnetic. A barrier is the distance from the Fermi level to the film's band edge, extrapolated to its outermost cations along the straight line of the electrostatic potential at its middle's atoms, whose slope is the field. In a polar (001) fluorite that line is fitted with a tail from each face, which falls to 31% a plane, so its field is the one that the middle would have without the faces' distortions. The values with HSE06's edges are r²SCAN+rVV10's, moved by HSE06's shift of the edge in the film's bulk, so for one bulk their changes are r²SCAN+rVV10's own. These ideal interfaces miss our marks against measured ones, which are rough, oxidised and full of defects. Our 52 barriers with HSE06's edges are a mean of 0.6 eV (28%) off, counting three that we couldn't calculate as wholly wrong, and their changes between electrodes 0.47 eV (94%), with 71% of signs right. In GaN the Fermi level always came out too near the valence band, by up to 1.2 eV. In our own tests, HSE06 in the whole stack differed from its edges alone by a mean of 0.15 eV, and by up to 0.7 (25%). An electrode twice as thick moved two stacks' barriers by up to 0.07 eV (3%), and Quantum ESPRESSO matched VASP's PBEsol barriers to a mean of 0.01 eV (under 1%). Faces of nearly the same energy can have very different barriers, and the search can miss a lower one. Between HfO₂, Hf₀.₅Zr₀.₅O₂ and ZrO₂ on one electrode, beyond the usual shift between those films, 30% of the barriers differed by over 0.25 eV (14% of their mean), and the worst by 2.5 eV, which can reverse the change on switching. So such a difference may come from the face that was found, and not from the film or electrode."], "members": [{"member": "AlN", "note": "Its cell has 58 Å², with an electrode strained by up to 6%.", "HSE06's edges on r²SCAN+rVV10's line-up": 3.5}, {"member": "Ga₀.₆₇Sc₀.₃₃N", "note": "Its cell has 85 Å², with an electrode strained by up to 4%. It has doubts on the k-mesh.", "HSE06's edges on r²SCAN+rVV10's line-up": 2.34}, {"member": "Zn₀.₆₇Mg₀.₃₃O", "note": "Its cell has 82 Å², with an electrode strained by up to 2%. It has doubts on carriers that may spill into the film in r²SCAN+rVV10.", "HSE06's edges on r²SCAN+rVV10's line-up": 0.38}]}, {"quantity": "the electron barrier at the top electrode, with the polarisation pointing away from it, in eV", "methods_and_checks": ["Each is a shorted, periodic stack at 0 K, relaxed in r²SCAN+rVV10 in VASP from one domain, with interfaces that the learned potential PET-MAD proposed. The other methods are single points on that structure. The electrodes are strained onto the film, by amounts and in cells that can differ between members. An alloy is one ordered arrangement. A stack with an electrode of pure Fe, Co or Ni has collinear spin, and any other has no spin, even if it's magnetic. A barrier is the distance from the Fermi level to the film's band edge, extrapolated to its outermost cations along the straight line of the electrostatic potential at its middle's atoms, whose slope is the field. In a polar (001) fluorite that line is fitted with a tail from each face, which falls to 31% a plane, so its field is the one that the middle would have without the faces' distortions. These ideal interfaces miss our marks against measured ones, which are rough, oxidised and full of defects. Our 52 barriers with HSE06's edges are a mean of 0.6 eV (28%) off, counting three that we couldn't calculate as wholly wrong, and their changes between electrodes 0.47 eV (94%), with 71% of signs right. In GaN the Fermi level always came out too near the valence band, by up to 1.2 eV. In our own tests, HSE06 in the whole stack differed from its edges alone by a mean of 0.15 eV, and by up to 0.7 (25%). An electrode twice as thick moved two stacks' barriers by up to 0.07 eV (3%), and Quantum ESPRESSO matched VASP's PBEsol barriers to a mean of 0.01 eV (under 1%). Faces of nearly the same energy can have very different barriers, and the search can miss a lower one. Between HfO₂, Hf₀.₅Zr₀.₅O₂ and ZrO₂ on one electrode, beyond the usual shift between those films, 30% of the barriers differed by over 0.25 eV (14% of their mean), and the worst by 2.5 eV, which can reverse the change on switching. So such a difference may come from the face that was found, and not from the film or electrode."], "members": [{"member": "AlN", "note": "Its cell has 58 Å², with an electrode strained by up to 6%.", "r²SCAN+rVV10": 3.4, "PBEsol": 2.88, "LDA": 3.01, "RPBE": 2.96}, {"member": "Ga₀.₆₇Sc₀.₃₃N", "note": "Its cell has 85 Å², with an electrode strained by up to 4%. It has doubts on the k-mesh.", "r²SCAN+rVV10": 2.01, "PBEsol": 1.72, "LDA": 1.77, "RPBE": 1.82}, {"member": "Zn₀.₆₇Mg₀.₃₃O", "note": "Its cell has 82 Å², with an electrode strained by up to 2%. It has doubts on carriers that may spill into the film in r²SCAN+rVV10.", "r²SCAN+rVV10": -0.01, "PBEsol": -0.22, "LDA": -0.2, "RPBE": -0.1}], "agreement": {"margin": 0.05, "all methods": {"on_each_member's_sign": {"agree": 2, "disagree": 0, "too_close_to_tell": 1}, "on_each_pair's_order": {"agree": 3, "disagree": 0}}, "PBEsol against r²SCAN+rVV10": {"on_each_member's_sign": {"agree": 2, "disagree": 0, "too_close_to_tell": 1}, "on_each_pair's_order": {"agree": 3, "disagree": 0}, "mean_difference": -0.34, "mean_absolute_difference_as_percent_of_the_mean_size": 18.8, "mean_absolute_difference_in_changes_between_members_as_percent_of_their_mean_size": 9.1}, "LDA against r²SCAN+rVV10": {"on_each_member's_sign": {"agree": 2, "disagree": 0, "too_close_to_tell": 1}, "on_each_pair's_order": {"agree": 3, "disagree": 0}, "mean_difference": -0.273, "mean_absolute_difference_as_percent_of_the_mean_size": 15.1, "mean_absolute_difference_in_changes_between_members_as_percent_of_their_mean_size": 5.9}, "RPBE against r²SCAN+rVV10": {"on_each_member's_sign": {"agree": 2, "disagree": 0, "too_close_to_tell": 1}, "on_each_pair's_order": {"agree": 3, "disagree": 0}, "mean_difference": -0.24, "mean_absolute_difference_as_percent_of_the_mean_size": 13.3, "mean_absolute_difference_in_changes_between_members_as_percent_of_their_mean_size": 10.3}}}, {"quantity": "the upward polarisation in the film's middle, as a share of the bulk's at the same strain, after relaxing from the upward state", "methods_and_checks": ["Each is a shorted, periodic stack at 0 K, relaxed in r²SCAN+rVV10 in VASP from one domain, with interfaces that the learned potential PET-MAD proposed. The other methods are single points on that structure. The electrodes are strained onto the film, by amounts and in cells that can differ between members. An alloy is one ordered arrangement. A stack with an electrode of pure Fe, Co or Ni has collinear spin, and any other has no spin, even if it's magnetic. The barriers' changes on switching also miss our mark. Eight are a mean of 0.7 eV (130%) from measured ones, which is worse than guessing no change. SrRuO₃'s screening length on BaTiO₃ is 2.1 and 3.4 times two measured ones. An electrode twice as thick moved two stacks' changes by 0.05 eV (14 and 10%). Faces of nearly the same energy can have very different barriers, and the search can miss a lower one. Between HfO₂, Hf₀.₅Zr₀.₅O₂ and ZrO₂ on one electrode, beyond the usual shift between those films, 30% of the barriers differed by over 0.25 eV (14% of their mean), and the worst by 2.5 eV, which can reverse the change on switching. So such a difference may come from the face that was found, and not from the film or electrode."], "members": [{"member": "AlN", "note": "Its cell has 58 Å², with an electrode strained by up to 6%.", "r²SCAN+rVV10": 0.99}, {"member": "Ga₀.₆₇Sc₀.₃₃N", "note": "Its cell has 85 Å², with an electrode strained by up to 4%. It has doubts on the k-mesh.", "r²SCAN+rVV10": 0.99}, {"member": "Zn₀.₆₇Mg₀.₃₃O", "note": "Its cell has 82 Å², with an electrode strained by up to 2%. It has doubts on carriers that may spill into the film in r²SCAN+rVV10.", "r²SCAN+rVV10": 1.01}]}, {"quantity": "the top electrode's electron barrier with the polarisation pointing away from it, less that with it pointing towards it, in eV", "methods_and_checks": ["Each is a shorted, periodic stack at 0 K, relaxed in r²SCAN+rVV10 in VASP from one domain, with interfaces that the learned potential PET-MAD proposed. The other methods are single points on that structure. The electrodes are strained onto the film, by amounts and in cells that can differ between members. An alloy is one ordered arrangement. A stack with an electrode of pure Fe, Co or Ni has collinear spin, and any other has no spin, even if it's magnetic. A barrier is the distance from the Fermi level to the film's band edge, extrapolated to its outermost cations along the straight line of the electrostatic potential at its middle's atoms, whose slope is the field. In a polar (001) fluorite that line is fitted with a tail from each face, which falls to 31% a plane, so its field is the one that the middle would have without the faces' distortions. A cubic electrode on a perovskite starts from one registry in both polarities, and otherwise each polarity has its own lowest interfaces. A change in their bonding can outweigh the imperfect screening, and reverse the sign. The barriers' changes on switching also miss our mark. Eight are a mean of 0.7 eV (130%) from measured ones, which is worse than guessing no change. SrRuO₃'s screening length on BaTiO₃ is 2.1 and 3.4 times two measured ones. An electrode twice as thick moved two stacks' changes by 0.05 eV (14 and 10%). Faces of nearly the same energy can have very different barriers, and the search can miss a lower one. Between HfO₂, Hf₀.₅Zr₀.₅O₂ and ZrO₂ on one electrode, beyond the usual shift between those films, 30% of the barriers differed by over 0.25 eV (14% of their mean), and the worst by 2.5 eV, which can reverse the change on switching. So such a difference may come from the face that was found, and not from the film or electrode."], "members": [{"member": "AlN", "note": "Its cell has 58 Å², with an electrode strained by up to 6%.", "r²SCAN+rVV10": 0.6, "PBEsol": 0.56, "LDA": 0.59, "RPBE": 0.56}, {"member": "Ga₀.₆₇Sc₀.₃₃N", "note": "Its cell has 85 Å², with an electrode strained by up to 4%. It has doubts on the k-mesh.", "r²SCAN+rVV10": 0.41, "PBEsol": 0.38, "LDA": 0.4, "RPBE": 0.39}, {"member": "Zn₀.₆₇Mg₀.₃₃O", "note": "Its cell has 82 Å², with an electrode strained by up to 2%. It has doubts on carriers that may spill into the film in r²SCAN+rVV10.", "r²SCAN+rVV10": -0.45, "PBEsol": -0.4, "LDA": -0.39, "RPBE": -0.42}], "agreement": {"margin": 0.05, "all methods": {"on_each_member's_sign": {"agree": 3, "disagree": 0}, "on_each_pair's_order": {"agree": 3, "disagree": 0}}, "PBEsol against r²SCAN+rVV10": {"on_each_member's_sign": {"agree": 3, "disagree": 0}, "on_each_pair's_order": {"agree": 3, "disagree": 0}, "mean_difference": -0.00667, "mean_absolute_difference_as_percent_of_the_mean_size": 8.2, "mean_absolute_difference_in_changes_between_members_as_percent_of_their_mean_size": 8.6}, "LDA against r²SCAN+rVV10": {"on_each_member's_sign": {"agree": 3, "disagree": 0}, "on_each_pair's_order": {"agree": 3, "disagree": 0}, "mean_difference": 0.0133, "mean_absolute_difference_as_percent_of_the_mean_size": 5.5, "mean_absolute_difference_in_changes_between_members_as_percent_of_their_mean_size": 6.7}, "RPBE against r²SCAN+rVV10": {"on_each_member's_sign": {"agree": 3, "disagree": 0}, "on_each_pair's_order": {"agree": 3, "disagree": 0}, "mean_difference": -0.01, "mean_absolute_difference_as_percent_of_the_mean_size": 6.2, "mean_absolute_difference_in_changes_between_members_as_percent_of_their_mean_size": 6.7}}}, {"quantity": "the top electrode's effective screening length, in Å", "methods_and_checks": ["Each is a shorted, periodic stack at 0 K, relaxed in r²SCAN+rVV10 in VASP from one domain, with interfaces that the learned potential PET-MAD proposed. The other methods are single points on that structure. The electrodes are strained onto the film, by amounts and in cells that can differ between members. An alloy is one ordered arrangement. A stack with an electrode of pure Fe, Co or Ni has collinear spin, and any other has no spin, even if it's magnetic. A barrier is the distance from the Fermi level to the film's band edge, extrapolated to its outermost cations along the straight line of the electrostatic potential at its middle's atoms, whose slope is the field. In a polar (001) fluorite that line is fitted with a tail from each face, which falls to 31% a plane, so its field is the one that the middle would have without the faces' distortions. The effective screening length is ε₀ times the barrier's change on switching, over the displacement field's. A cubic electrode on a perovskite starts from one registry in both polarities, and otherwise each polarity has its own lowest interfaces. A change in their bonding can outweigh the imperfect screening, and reverse the sign. The barriers' changes on switching also miss our mark. Eight are a mean of 0.7 eV (130%) from measured ones, which is worse than guessing no change. SrRuO₃'s screening length on BaTiO₃ is 2.1 and 3.4 times two measured ones. An electrode twice as thick moved two stacks' changes by 0.05 eV (14 and 10%). Faces of nearly the same energy can have very different barriers, and the search can miss a lower one. Between HfO₂, Hf₀.₅Zr₀.₅O₂ and ZrO₂ on one electrode, beyond the usual shift between those films, 30% of the barriers differed by over 0.25 eV (14% of their mean), and the worst by 2.5 eV, which can reverse the change on switching. So such a difference may come from the face that was found, and not from the film or electrode."], "members": [{"member": "AlN", "note": "Its cell has 58 Å², with an electrode strained by up to 6%.", "r²SCAN+rVV10": 0.02}, {"member": "Ga₀.₆₇Sc₀.₃₃N", "note": "Its cell has 85 Å², with an electrode strained by up to 4%. It has doubts on the k-mesh.", "r²SCAN+rVV10": 0.016}, {"member": "Zn₀.₆₇Mg₀.₃₃O", "note": "Its cell has 82 Å², with an electrode strained by up to 2%. It has doubts on carriers that may spill into the film in r²SCAN+rVV10.", "r²SCAN+rVV10": -0.023}]}, {"quantity": "the field along the polarisation, in MV/cm", "methods_and_checks": ["Each is a shorted, periodic stack at 0 K, relaxed in r²SCAN+rVV10 in VASP from one domain, with interfaces that the learned potential PET-MAD proposed. The other methods are single points on that structure. The electrodes are strained onto the film, by amounts and in cells that can differ between members. An alloy is one ordered arrangement. A stack with an electrode of pure Fe, Co or Ni has collinear spin, and any other has no spin, even if it's magnetic. A barrier is the distance from the Fermi level to the film's band edge, extrapolated to its outermost cations along the straight line of the electrostatic potential at its middle's atoms, whose slope is the field. In a polar (001) fluorite that line is fitted with a tail from each face, which falls to 31% a plane, so its field is the one that the middle would have without the faces' distortions. A cubic electrode on a perovskite starts from one registry in both polarities, and otherwise each polarity has its own lowest interfaces. A change in their bonding can outweigh the imperfect screening, and reverse the sign. The barriers' changes on switching also miss our mark. Eight are a mean of 0.7 eV (130%) from measured ones, which is worse than guessing no change. SrRuO₃'s screening length on BaTiO₃ is 2.1 and 3.4 times two measured ones. An electrode twice as thick moved two stacks' changes by 0.05 eV (14 and 10%). Faces of nearly the same energy can have very different barriers, and the search can miss a lower one. Between HfO₂, Hf₀.₅Zr₀.₅O₂ and ZrO₂ on one electrode, beyond the usual shift between those films, 30% of the barriers differed by over 0.25 eV (14% of their mean), and the worst by 2.5 eV, which can reverse the change on switching. So such a difference may come from the face that was found, and not from the film or electrode."], "members": [{"member": "AlN", "note": "Its cell has 58 Å², with an electrode strained by up to 6%.", "r²SCAN+rVV10": -3.43, "PBEsol": -3.21, "LDA": -3.41, "RPBE": -3.21}, {"member": "Ga₀.₆₇Sc₀.₃₃N", "note": "Its cell has 85 Å², with an electrode strained by up to 4%. It has doubts on the k-mesh.", "r²SCAN+rVV10": -2.27, "PBEsol": -2.12, "LDA": -2.19, "RPBE": -2.16}, {"member": "Zn₀.₆₇Mg₀.₃₃O", "note": "Its cell has 82 Å², with an electrode strained by up to 2%. It has doubts on carriers that may spill into the film in r²SCAN+rVV10.", "r²SCAN+rVV10": 2.46, "PBEsol": 2.18, "LDA": 2.12, "RPBE": 2.3}], "agreement": {"margin": 0.3, "all methods": {"on_each_member's_sign": {"agree": 3, "disagree": 0}, "on_each_pair's_order": {"agree": 3, "disagree": 0}}, "PBEsol against r²SCAN+rVV10": {"on_each_member's_sign": {"agree": 3, "disagree": 0}, "on_each_pair's_order": {"agree": 3, "disagree": 0}, "mean_difference": 0.03, "mean_absolute_difference_as_percent_of_the_mean_size": 8.0, "mean_absolute_difference_in_changes_between_members_as_percent_of_their_mean_size": 8.5}, "LDA against r²SCAN+rVV10": {"on_each_member's_sign": {"agree": 3, "disagree": 0}, "on_each_pair's_order": {"agree": 3, "disagree": 0}, "mean_difference": -0.08, "mean_absolute_difference_as_percent_of_the_mean_size": 5.4, "mean_absolute_difference_in_changes_between_members_as_percent_of_their_mean_size": 7.1}, "RPBE against r²SCAN+rVV10": {"on_each_member's_sign": {"agree": 3, "disagree": 0}, "on_each_pair's_order": {"agree": 3, "disagree": 0}, "mean_difference": 0.0567, "mean_absolute_difference_as_percent_of_the_mean_size": 6.0, "mean_absolute_difference_in_changes_between_members_as_percent_of_their_mean_size": 6.5}}}]}